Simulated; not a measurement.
{"material": "amorphous Ta₇₄Ge₁₇Ti₉ oxide", "nominal_atomic_percent": {"Ge": 5.04, "O": 70.33, "Ta": 21.96, "Ti": 2.67}, "how_its_cells_were_made": "The learned potential PET-MAD-S 1.6 cooled 6 melts of about 100 atoms (starting temperature 4100 to 4400 K) at 89 to 97 K/ps, with its pressure corrected to DFT's, to 45% of their starting temperature, and then to 300 K in a few ps. VASP, in r²SCAN+rVV10 without spin, then relaxed each glass's atoms and volume at 0 K. Springs kept the hot anions from pairing. So fast a quench leaves more disorder than a real glass has, and the composition may really crystallise or unmix.", "cell": "Number 3 of 6. One cell's values scatter about the glass's.", "atoms_in_the_cell": {"Ge": 5, "O": 71, "Ta": 22, "Ti": 3}, "structure": {"method": "A learned potential's quench, last relaxed in r²SCAN+rVV10 by our DFT code.", "cubic_cell_side_angstrom": 11.175, "positions_angstrom": {"Ge": [[2.49, 1.12, 2.26], [5.64, 10.68, 5.76], [6.19, 8.66, 9.06], [5.37, 3.83, 8.61], [11.16, 9.47, 5.08]], "O": [[2.47, 7.25, 0.77], [8.88, 6.57, 9.63], [9.26, 4.06, 2.66], [5.07, 3.41, 1.52], [11.04, 5.68, 0.69], [7.02, 9.17, 3.05], [3.55, 2.05, 3.27], [2.52, 1.93, 0.67], [0.29, 10.0, 0.65], [5.99, 6.55, 5.89], [4.76, 8.6, 7.87], [3.79, 5.88, 3.74], [6.69, 0.23, 4.59], [2.61, 9.76, 10.67], [3.22, 6.3, 8.58], [0.46, 7.74, 5.02], [6.05, 0.22, 1.63], [2.01, 4.48, 10.8], [5.04, 4.79, 7.19], [2.94, 4.38, 1.79], [3.76, 3.65, 9.4], [1.56, 10.14, 5.38], [7.56, 8.99, 7.9], [5.63, 10.22, 9.76], [8.15, 3.04, 5.33], [3.55, 0.72, 8.23], [0.35, 5.58, 8.86], [4.97, 1.72, 10.69], [8.71, 0.94, 7.17], [8.46, 11.06, 9.56], [7.58, 4.31, 7.4], [5.92, 6.31, 0.71], [0.07, 5.16, 5.37], [3.16, 7.15, 5.99], [7.44, 2.04, 2.61], [8.23, 4.82, 0.35], [9.25, 0.66, 3.57], [2.46, 3.84, 4.68], [2.74, 8.46, 3.12], [1.47, 1.58, 6.27], [1.88, 3.92, 7.34], [10.03, 7.05, 7.04], [3.97, 11.15, 5.66], [6.55, 6.79, 3.07], [1.3, 6.05, 2.97], [10.74, 9.67, 3.42], [10.18, 9.21, 8.87], [6.09, 6.8, 8.82], [10.09, 10.02, 6.33], [0.86, 0.84, 2.74], [6.12, 2.3, 8.25], [7.0, 8.21, 10.63], [6.12, 11.12, 7.36], [6.27, 4.44, 9.94], [5.79, 8.99, 5.38], [8.73, 10.45, 1.54], [8.45, 7.26, 1.15], [10.16, 1.41, 0.94], [3.19, 10.75, 2.0], [7.69, 1.92, 11.03], [10.46, 3.27, 6.9], [11.04, 0.38, 9.71], [9.88, 6.56, 3.23], [1.6, 10.18, 8.11], [4.94, 8.79, 1.13], [5.58, 3.95, 4.52], [0.74, 7.94, 9.84], [8.13, 5.77, 5.1], [8.76, 8.23, 4.99], [9.38, 2.78, 9.23], [10.86, 2.67, 4.39]], "Ta": [[2.38, 0.05, 6.69], [7.02, 7.74, 4.63], [7.15, 6.04, 10.45], [9.07, 2.58, 3.78], [3.14, 9.05, 1.19], [7.5, 11.1, 2.87], [0.86, 9.83, 9.84], [8.8, 2.8, 7.4], [9.43, 5.65, 1.58], [4.52, 6.86, 7.24], [10.42, 7.15, 8.84], [3.98, 3.96, 3.48], [8.91, 10.27, 7.86], [9.97, 6.51, 5.11], [2.09, 4.88, 8.9], [6.27, 1.97, 0.98], [10.6, 10.93, 2.0], [0.91, 3.4, 5.69], [6.66, 7.93, 1.46], [5.22, 0.68, 8.94], [2.34, 7.04, 4.17], [9.48, 1.29, 10.37]], "Ti": [[3.53, 3.31, 0.22], [1.67, 5.71, 1.19], [6.72, 4.73, 5.82]]}}, "density": {"method": "The volume that VASP's r²SCAN+rVV10 gave after the learned potential's quench.", "known_error": "It was 4% from the measured density (root mean square) in 45 oxide glasses and dense films.", "g_per_cm3": 6.69}, "thermal_conductivity": {"method": "Calculated by the harmonic theory of Allen and Feldman, in r²SCAN+rVV10 without spin, by our plane-wave PAW DFT code. That relaxed the cell's atoms again at its volume, to 0.003 eV/Å, and found its force constants by perturbation theory, at 500 eV and Γ. They were interpolated to 4×4×4 wavevectors, with the long-ranged forces of the Born charges. A mode's diffusivity sums its couplings to the others by the heat flux, and we gave that sum's delta function a Gaussian's standard deviation of 1.1 meV, which is four spacings of the lower half of the modes. The modes have Bose–Einstein statistics, and the structure is frozen at every temperature. Anharmonicity, the long free paths of sound waves, any electrons' heat and a film's interfaces are left out.", "known_error": "It usually reads low, and it failed its check on films. For about 55 bulk oxide glasses at room temperature, it gave a median 0.8 of the measured value, and 0.65 to 1.1 for eight in ten. About a quarter of those were measured as diffusivities, which we multiplied by our own heat capacities. For 19 oxide and nitride films the median was 0.8 too, but that range was 0.5 to 1.6, and it predicted the changes between one laboratory's films no better than assuming none. In–Zn and In–Ga–Zn oxides read 0.45 to 0.75, and no oxide of Hf or Zr could be checked. Other temperatures are nearly unchecked, and the cold values can be much lower still, as Si₃N₄'s was at 100 K.", "at_300_k_w_per_m_k": 0.678, "along_x_y_and_z_at_300_k_w_per_m_k": [0.662, 0.65, 0.723], "by_temperature_w_per_m_k": {"100 K": 0.372, "150 K": 0.493, "200 K": 0.575, "250 K": 0.634, "300 K": 0.678, "400 K": 0.736, "500 K": 0.77, "600 K": 0.792}}, "dielectric_response": {"method": "Perturbation theory in r²SCAN+rVV10 by our DFT code, on a shifted 2×2×2 mesh, with the ions' part from the harmonic modes at Γ. One soft mode can dominate that part in a cell.", "known_error": "These weren't themselves checked against measurements. In 356 oxide cells both constants were a median 2% above those of a method in VASP, whose static constant erred by about 25% against measured oxides. That one was 1.6 to 1.8 times too high for five of nine films with much La or Zr, and only 0.4 to 0.6 of the four highest measured constants, those of Nb₂O₅, SrTa₂O₆, LaLuO₃ and a bismuth borate.", "electronic_dielectric_constant": 4.15, "static_dielectric_constant": 18.0, "mean_born_charges_e": {"Ge": 4.17, "O": -2.42, "Ta": 6.19, "Ti": 4.83}}, "run_times": ["r²SCAN+rVV10 relaxation, perturbation theory with a field and Allen–Feldman sums in our DFT code (101 atoms): 648 s on 16 vCPUs (AMD EPYC)."]}